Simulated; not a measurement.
{"series": "Core levels after adsorption of tBuNH2 on the close-packed faces of bare metals", "what_changes": "the metal", "about": "These values are gathered from the members' own records, and the series may have further members that aren't given here. A pair of members is compared in the methods that have both. The methods disagree on it if two put it in opposite orders, each by more than any stated margin, and it's otherwise too close to tell if one is within that margin. Signs are counted likewise. A percentage is null where the mean size is within the margin. Agreement between methods doesn't show that they're right.", "quantities": [{"quantity": "N 1s binding energy from the Fermi level, in eV", "methods_and_checks": ["Plane-wave PAW DFT in VASP 6.6.1, as the difference of total energies with and without a core hole, corrected on a surface for the hole's periodic images. Each functional takes the same structure, which r²SCAN+rVV10 in our DFT code relaxed, mostly from a learned potential's proposal. Each element's binding energies are tied to one measured line, so the functionals' agreement on their size shows little, and it's their changes between members that test them. The runs have a frozen core, and on our test molecules r²SCAN's 2p shifts of Al, Si, P and S were on average 6 to 7% larger than all-electron PySCF's, by up to 0.6 eV, and some metals' were off by as large a share or more. A small shift whose initial- and final-state parts nearly cancel can be off by a larger one. A member with unlike atoms of an element gives the sort that its note names. Unless the quantity names an element, that atom can be of another element from one member to the next, as the one that binds comes first. Outside metals each face has its own zero, its vacuum level, so a change of binding energy between faces includes that of their potentials, and spectra wouldn't show it as it stands. Members can differ in their site and coverage, and their own records have the known errors."], "members": [{"member": "bare Cu(111)", "note": "1s of N in tBuNH2, bonded to 2 H and C, and to Cu of the surface; its sort is unchecked against measurements", "r²SCAN": 399.52, "RPBE": 399.54, "PBEsol": 399.5}, {"member": "bare Mo(110)", "note": "1s of N in tBuNH2, bonded to 2 H and C, and to Mo of the surface; its sort is unchecked against measurements", "r²SCAN": 399.73, "RPBE": 399.73, "PBEsol": 399.71}, {"member": "bare Ru(0001)", "note": "1s of N in tBuNH2, bonded to 2 H and C, and to Ru of the surface; its sort is unchecked against measurements", "r²SCAN": 399.53, "RPBE": 399.55, "PBEsol": 399.52}, {"member": "bare Rh(111)", "note": "1s of N in tBuNH2, bonded to 2 H and C, and to Rh of the surface; its sort is unchecked against measurements", "r²SCAN": 399.55, "RPBE": 399.56, "PBEsol": 399.52}, {"member": "bare Ir(111)", "note": "1s of N in tBuNH2, bonded to 2 H and C, and to Ir of the surface; its sort is unchecked against measurements", "r²SCAN": 399.52, "RPBE": 399.57, "PBEsol": 399.54}], "agreement": {"margin": 0.1, "all methods": {"on_each_member's_sign": {"agree": 5, "disagree": 0}, "on_each_pair's_order": {"agree": 4, "disagree": 0, "too_close_to_tell": 6}}, "RPBE against r²SCAN": {"on_each_member's_sign": {"agree": 5, "disagree": 0}, "on_each_pair's_order": {"agree": 4, "disagree": 0, "too_close_to_tell": 6}, "mean_difference": 0.02, "mean_absolute_difference_as_percent_of_the_mean_size": 0.0, "mean_absolute_difference_in_changes_between_members_as_percent_of_their_mean_size": null}, "PBEsol against r²SCAN": {"on_each_member's_sign": {"agree": 5, "disagree": 0}, "on_each_pair's_order": {"agree": 4, "disagree": 0, "too_close_to_tell": 6}, "mean_difference": -0.012, "mean_absolute_difference_as_percent_of_the_mean_size": 0.0, "mean_absolute_difference_in_changes_between_members_as_percent_of_their_mean_size": null}}}, {"quantity": "shift from free tBuNH2's N bonded to 2 H and C, in eV", "methods_and_checks": ["Plane-wave PAW DFT in VASP 6.6.1, as the difference of total energies with and without a core hole, corrected on a surface for the hole's periodic images. Each functional takes the same structure, which r²SCAN+rVV10 in our DFT code relaxed, mostly from a learned potential's proposal. Each element's binding energies are tied to one measured line, so the functionals' agreement on their size shows little, and it's their changes between members that test them. The runs have a frozen core, and on our test molecules r²SCAN's 2p shifts of Al, Si, P and S were on average 6 to 7% larger than all-electron PySCF's, by up to 0.6 eV, and some metals' were off by as large a share or more. A small shift whose initial- and final-state parts nearly cancel can be off by a larger one. A member with unlike atoms of an element gives the sort that its note names. Unless the quantity names an element, that atom can be of another element from one member to the next, as the one that binds comes first. Outside metals each face has its own zero, its vacuum level, so a change of binding energy between faces includes that of their potentials, and spectra wouldn't show it as it stands. Members can differ in their site and coverage, and their own records have the known errors."], "members": [{"member": "bare Cu(111)", "note": "1s of N in tBuNH2, bonded to 2 H and C, and to Cu of the surface; counted from free tBuNH2's N bonded to 2 H and C; its sort is unchecked against measurements", "r²SCAN": -0.16, "RPBE": -0.34, "PBEsol": -0.16}, {"member": "bare Mo(110)", "note": "1s of N in tBuNH2, bonded to 2 H and C, and to Mo of the surface; counted from free tBuNH2's N bonded to 2 H and C; its sort is unchecked against measurements", "r²SCAN": -0.16, "RPBE": -0.31, "PBEsol": -0.13}, {"member": "bare Ru(0001)", "note": "1s of N in tBuNH2, bonded to 2 H and C, and to Ru of the surface; counted from free tBuNH2's N bonded to 2 H and C; its sort is unchecked against measurements", "r²SCAN": 0.05, "RPBE": -0.08, "PBEsol": 0.11}, {"member": "bare Rh(111)", "note": "1s of N in tBuNH2, bonded to 2 H and C, and to Rh of the surface; counted from free tBuNH2's N bonded to 2 H and C; its sort is unchecked against measurements", "r²SCAN": 0.16, "RPBE": 0.04, "PBEsol": 0.23}, {"member": "bare Ir(111)", "note": "1s of N in tBuNH2, bonded to 2 H and C, and to Ir of the surface; counted from free tBuNH2's N bonded to 2 H and C; its sort is unchecked against measurements", "r²SCAN": 0.55, "RPBE": 0.43, "PBEsol": 0.61}], "agreement": {"margin": 0.1, "all methods": {"on_each_member's_sign": {"agree": 3, "disagree": 0, "too_close_to_tell": 2}, "on_each_pair's_order": {"agree": 9, "disagree": 0, "too_close_to_tell": 1}}, "RPBE against r²SCAN": {"on_each_member's_sign": {"agree": 3, "disagree": 0, "too_close_to_tell": 2}, "on_each_pair's_order": {"agree": 9, "disagree": 0, "too_close_to_tell": 1}, "mean_difference": -0.14, "mean_absolute_difference_as_percent_of_the_mean_size": 64.8, "mean_absolute_difference_in_changes_between_members_as_percent_of_their_mean_size": 8.6}, "PBEsol against r²SCAN": {"on_each_member's_sign": {"agree": 4, "disagree": 0, "too_close_to_tell": 1}, "on_each_pair's_order": {"agree": 9, "disagree": 0, "too_close_to_tell": 1}, "mean_difference": 0.044, "mean_absolute_difference_as_percent_of_the_mean_size": 20.4, "mean_absolute_difference_in_changes_between_members_as_percent_of_their_mean_size": 9.8}}}, {"quantity": "C 1s binding energy from the Fermi level, in eV", "methods_and_checks": ["Plane-wave PAW DFT in VASP 6.6.1, as the difference of total energies with and without a core hole, corrected on a surface for the hole's periodic images. Each functional takes the same structure, which r²SCAN+rVV10 in our DFT code relaxed, mostly from a learned potential's proposal. Each element's binding energies are tied to one measured line, so the functionals' agreement on their size shows little, and it's their changes between members that test them. The runs have a frozen core, and on our test molecules r²SCAN's 2p shifts of Al, Si, P and S were on average 6 to 7% larger than all-electron PySCF's, by up to 0.6 eV, and some metals' were off by as large a share or more. A small shift whose initial- and final-state parts nearly cancel can be off by a larger one. A member with unlike atoms of an element gives the sort that its note names. Unless the quantity names an element, that atom can be of another element from one member to the next, as the one that binds comes first. Outside metals each face has its own zero, its vacuum level, so a change of binding energy between faces includes that of their potentials, and spectra wouldn't show it as it stands. Members can differ in their site and coverage, and their own records have the known errors."], "members": [{"member": "bare Cu(111)", "note": "1s of C in tBuNH2, bonded to N and 3 C; its own record has a doubt; its sort is unchecked against measurements. With a hole in every cell the work function is under 2 eV, so the species probably draws too many electrons.", "r²SCAN": 286.53, "RPBE": 286.55, "PBEsol": 286.54}, {"member": "bare Mo(110)", "note": "1s of C in tBuNH2, bonded to N and 3 C; its sort is unchecked against measurements", "r²SCAN": 286.69, "RPBE": 286.64, "PBEsol": 286.65}, {"member": "bare Ru(0001)", "note": "1s of C in tBuNH2, bonded to N and 3 C; its sort is unchecked against measurements", "r²SCAN": 286.4, "RPBE": 286.38, "PBEsol": 286.37}, {"member": "bare Rh(111)", "note": "1s of C in tBuNH2, bonded to N and 3 C; its own record has a doubt; its sort is unchecked against measurements. With a hole in every cell the work function is under 2 eV, so the species probably draws too many electrons.", "r²SCAN": 286.31, "RPBE": 286.29, "PBEsol": 286.27}, {"member": "bare Ir(111)", "note": "1s of C in tBuNH2, bonded to N and 3 C; its sort is unchecked against measurements", "r²SCAN": 286.1, "RPBE": 286.13, "PBEsol": 286.13}], "agreement": {"margin": 0.1, "all methods": {"on_each_member's_sign": {"agree": 5, "disagree": 0}, "on_each_pair's_order": {"agree": 8, "disagree": 0, "too_close_to_tell": 2}}, "RPBE against r²SCAN": {"on_each_member's_sign": {"agree": 5, "disagree": 0}, "on_each_pair's_order": {"agree": 8, "disagree": 0, "too_close_to_tell": 2}, "mean_difference": -0.008, "mean_absolute_difference_as_percent_of_the_mean_size": 0.0, "mean_absolute_difference_in_changes_between_members_as_percent_of_their_mean_size": 14.3}, "PBEsol against r²SCAN": {"on_each_member's_sign": {"agree": 5, "disagree": 0}, "on_each_pair's_order": {"agree": 9, "disagree": 0, "too_close_to_tell": 1}, "mean_difference": -0.014, "mean_absolute_difference_as_percent_of_the_mean_size": 0.0, "mean_absolute_difference_in_changes_between_members_as_percent_of_their_mean_size": 13.6}}}, {"quantity": "shift from free tBuNH2's C bonded to N and 3 C, in eV", "methods_and_checks": ["Plane-wave PAW DFT in VASP 6.6.1, as the difference of total energies with and without a core hole, corrected on a surface for the hole's periodic images. Each functional takes the same structure, which r²SCAN+rVV10 in our DFT code relaxed, mostly from a learned potential's proposal. Each element's binding energies are tied to one measured line, so the functionals' agreement on their size shows little, and it's their changes between members that test them. The runs have a frozen core, and on our test molecules r²SCAN's 2p shifts of Al, Si, P and S were on average 6 to 7% larger than all-electron PySCF's, by up to 0.6 eV, and some metals' were off by as large a share or more. A small shift whose initial- and final-state parts nearly cancel can be off by a larger one. A member with unlike atoms of an element gives the sort that its note names. Unless the quantity names an element, that atom can be of another element from one member to the next, as the one that binds comes first. Outside metals each face has its own zero, its vacuum level, so a change of binding energy between faces includes that of their potentials, and spectra wouldn't show it as it stands. Members can differ in their site and coverage, and their own records have the known errors."], "members": [{"member": "bare Cu(111)", "note": "1s of C in tBuNH2, bonded to N and 3 C; counted from free tBuNH2's C bonded to N and 3 C; its own record has a doubt; its sort is unchecked against measurements. With a hole in every cell the work function is under 2 eV, so the species probably draws too many electrons.", "r²SCAN": -0.1, "RPBE": -0.27, "PBEsol": -0.15}, {"member": "bare Mo(110)", "note": "1s of C in tBuNH2, bonded to N and 3 C; counted from free tBuNH2's C bonded to N and 3 C; its sort is unchecked against measurements", "r²SCAN": -0.16, "RPBE": -0.34, "PBEsol": -0.22}, {"member": "bare Ru(0001)", "note": "1s of C in tBuNH2, bonded to N and 3 C; counted from free tBuNH2's C bonded to N and 3 C; its sort is unchecked against measurements", "r²SCAN": -0.03, "RPBE": -0.19, "PBEsol": -0.06}, {"member": "bare Rh(111)", "note": "1s of C in tBuNH2, bonded to N and 3 C; counted from free tBuNH2's C bonded to N and 3 C; its own record has a doubt; its sort is unchecked against measurements. With a hole in every cell the work function is under 2 eV, so the species probably draws too many electrons.", "r²SCAN": -0.03, "RPBE": -0.17, "PBEsol": -0.05}, {"member": "bare Ir(111)", "note": "1s of C in tBuNH2, bonded to N and 3 C; counted from free tBuNH2's C bonded to N and 3 C; its sort is unchecked against measurements", "r²SCAN": 0.19, "RPBE": 0.05, "PBEsol": 0.16}], "agreement": {"margin": 0.1, "all methods": {"on_each_member's_sign": {"agree": 1, "disagree": 0, "too_close_to_tell": 4}, "on_each_pair's_order": {"agree": 6, "disagree": 0, "too_close_to_tell": 4}}, "RPBE against r²SCAN": {"on_each_member's_sign": {"agree": 1, "disagree": 0, "too_close_to_tell": 4}, "on_each_pair's_order": {"agree": 6, "disagree": 0, "too_close_to_tell": 4}, "mean_difference": -0.158, "mean_absolute_difference_as_percent_of_the_mean_size": 154.9, "mean_absolute_difference_in_changes_between_members_as_percent_of_their_mean_size": 14.3}, "PBEsol against r²SCAN": {"on_each_member's_sign": {"agree": 2, "disagree": 0, "too_close_to_tell": 3}, "on_each_pair's_order": {"agree": 6, "disagree": 0, "too_close_to_tell": 4}, "mean_difference": -0.038, "mean_absolute_difference_as_percent_of_the_mean_size": 37.3, "mean_absolute_difference_in_changes_between_members_as_percent_of_their_mean_size": 13.0}}}, {"quantity": "shift from free tBuNH2's C bonded to 3 H and C, in eV", "methods_and_checks": ["Plane-wave PAW DFT in VASP 6.6.1, as the difference of total energies with and without a core hole, corrected on a surface for the hole's periodic images. Each functional takes the same structure, which r²SCAN+rVV10 in our DFT code relaxed, mostly from a learned potential's proposal. Each element's binding energies are tied to one measured line, so the functionals' agreement on their size shows little, and it's their changes between members that test them. The runs have a frozen core, and on our test molecules r²SCAN's 2p shifts of Al, Si, P and S were on average 6 to 7% larger than all-electron PySCF's, by up to 0.6 eV, and some metals' were off by as large a share or more. A small shift whose initial- and final-state parts nearly cancel can be off by a larger one. A member with unlike atoms of an element gives the sort that its note names. Unless the quantity names an element, that atom can be of another element from one member to the next, as the one that binds comes first. Outside metals each face has its own zero, its vacuum level, so a change of binding energy between faces includes that of their potentials, and spectra wouldn't show it as it stands. Members can differ in their site and coverage, and their own records have the known errors."], "members": [{"member": "bare Cu(111)", "note": "1s of C in tBuNH2, bonded to 3 H and C; counted from free tBuNH2's C bonded to 3 H and C; its own record has a doubt; its sort is unchecked against measurements. With a hole in every cell the work function is under 2 eV, so the species probably draws too many electrons.", "r²SCAN": -0.6, "RPBE": -0.78, "PBEsol": -0.65}, {"member": "bare Mo(110)", "note": "1s of C in tBuNH2, bonded to 3 H and C; counted from free tBuNH2's C bonded to 3 H and C; its sort is unchecked against measurements", "r²SCAN": -0.77, "RPBE": -0.94, "PBEsol": -0.81}, {"member": "bare Ru(0001)", "note": "1s of C in tBuNH2, bonded to 3 H and C; counted from free tBuNH2's C bonded to 3 H and C; its sort is unchecked against measurements", "r²SCAN": -0.66, "RPBE": -0.82, "PBEsol": -0.69}, {"member": "bare Rh(111)", "note": "1s of C in tBuNH2, bonded to 3 H and C; counted from free tBuNH2's C bonded to 3 H and C; its sort is unchecked against measurements", "r²SCAN": -0.65, "RPBE": -0.79, "PBEsol": -0.67}, {"member": "bare Ir(111)", "note": "1s of C in tBuNH2, bonded to 3 H and C; counted from free tBuNH2's C bonded to 3 H and C; its sort is unchecked against measurements", "r²SCAN": -0.44, "RPBE": -0.57, "PBEsol": -0.46}], "agreement": {"margin": 0.1, "all methods": {"on_each_member's_sign": {"agree": 5, "disagree": 0}, "on_each_pair's_order": {"agree": 7, "disagree": 0, "too_close_to_tell": 3}}, "RPBE against r²SCAN": {"on_each_member's_sign": {"agree": 5, "disagree": 0}, "on_each_pair's_order": {"agree": 7, "disagree": 0, "too_close_to_tell": 3}, "mean_difference": -0.156, "mean_absolute_difference_as_percent_of_the_mean_size": 25.0, "mean_absolute_difference_in_changes_between_members_as_percent_of_their_mean_size": 18.1}, "PBEsol against r²SCAN": {"on_each_member's_sign": {"agree": 5, "disagree": 0}, "on_each_pair's_order": {"agree": 7, "disagree": 0, "too_close_to_tell": 3}, "mean_difference": -0.032, "mean_absolute_difference_as_percent_of_the_mean_size": 5.1, "mean_absolute_difference_in_changes_between_members_as_percent_of_their_mean_size": 11.1}}}, {"quantity": "shift from the substrate's own line, of a surface atom that the species has changed, in eV", "methods_and_checks": ["Plane-wave PAW DFT in VASP 6.6.1, as the difference of total energies with and without a core hole, corrected on a surface for the hole's periodic images. Each functional takes the same structure, which r²SCAN+rVV10 in our DFT code relaxed, mostly from a learned potential's proposal. Each element's binding energies are tied to one measured line, so the functionals' agreement on their size shows little, and it's their changes between members that test them. The runs have a frozen core, and on our test molecules r²SCAN's 2p shifts of Al, Si, P and S were on average 6 to 7% larger than all-electron PySCF's, by up to 0.6 eV, and some metals' were off by as large a share or more. A small shift whose initial- and final-state parts nearly cancel can be off by a larger one. A member with unlike atoms of an element gives the sort that its note names. Unless the quantity names an element, that atom can be of another element from one member to the next, as the one that binds comes first. Outside metals each face has its own zero, its vacuum level, so a change of binding energy between faces includes that of their potentials, and spectra wouldn't show it as it stands. Members can differ in their site and coverage, and their own records have the known errors."], "members": [{"member": "bare Cu(111)", "note": "2p3/2 of surface Cu bonded to 9 Cu, and to N of the species; its sort is unchecked against measurements", "r²SCAN": -0.3, "RPBE": -0.29, "PBEsol": -0.29}, {"member": "bare Mo(110)", "note": "3d5/2 of surface Mo bonded to 10 Mo, and to N of the species; its sort is unchecked against measurements", "r²SCAN": -0.06, "RPBE": -0.09, "PBEsol": -0.09}, {"member": "bare Ru(0001)", "note": "3d5/2 of surface Ru bonded to 9 Ru, and to N of the species; its sort is unchecked against measurements", "r²SCAN": -0.18, "RPBE": -0.18, "PBEsol": -0.15}, {"member": "bare Rh(111)", "note": "3d5/2 of surface Rh bonded to 9 Rh, and to N of the species; its sort is unchecked against measurements", "r²SCAN": -0.08, "RPBE": -0.12, "PBEsol": -0.12}, {"member": "bare Ir(111)", "note": "4f7/2 of surface Ir bonded to 9 Ir, and to N of the species; its sort is unchecked against measurements", "r²SCAN": -0.14, "RPBE": -0.15, "PBEsol": -0.14}], "agreement": {"margin": 0.1, "all methods": {"on_each_member's_sign": {"agree": 3, "disagree": 0, "too_close_to_tell": 2}, "on_each_pair's_order": {"agree": 4, "disagree": 0, "too_close_to_tell": 6}}, "RPBE against r²SCAN": {"on_each_member's_sign": {"agree": 3, "disagree": 0, "too_close_to_tell": 2}, "on_each_pair's_order": {"agree": 4, "disagree": 0, "too_close_to_tell": 6}, "mean_difference": -0.014, "mean_absolute_difference_as_percent_of_the_mean_size": 11.8, "mean_absolute_difference_in_changes_between_members_as_percent_of_their_mean_size": 22.4}, "PBEsol against r²SCAN": {"on_each_member's_sign": {"agree": 3, "disagree": 0, "too_close_to_tell": 2}, "on_each_pair's_order": {"agree": 4, "disagree": 0, "too_close_to_tell": 6}, "mean_difference": -0.006, "mean_absolute_difference_as_percent_of_the_mean_size": 14.5, "mean_absolute_difference_in_changes_between_members_as_percent_of_their_mean_size": 31.0}}}]}